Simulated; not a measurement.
{"formula": "V3Ge", "space_group": "P4/mmm", "property": "magnetic ordering temperature, exchange couplings and magnons", "method": {"name": "r²SCAN linear response, with a classical Monte Carlo", "program": "The DFT code and UppASD 6.0.2"}, "notes": ["The spins are turned slightly, with all the electrons free to relax, and the energy is mapped on E = −Σ J e·e over pairs of unit vectors, so a positive J favours parallel spins.", "The model leaves out anisotropy, which can hold a collinear order against a small gain.", "The Curie–Weiss temperature is much rougher than an ordering temperature, and can have the wrong sign where couplings compete.", "A coupling's neighbours are the number of such pairs that an atom of its first site has, on average.", "An element's sites are numbered as they come in the structure.", "The remaining notes are on the crystal's structure and ground state.", "r²SCAN can give a metal moments that are too large, or that the real one lacks, and can choose the wrong order."], "caution": "Some of these results are doubtful; see the notes after them.", "values": {"neel_temperature_K": null, "mean_field_temperature_K": null, "curie_weiss_temperature_K": 342, "model_keeps_the_order": false, "magnon_bandwidth_meV": null, "mean_spins_with_what_they_induce_μB": {"V2": 0.64}, "chief_couplings": [{"pair": "V2–V2", "distance_Å": 2.85, "neighbours": 4, "spins": "opposed", "J_meV": -4.3}, {"pair": "V2–V2", "distance_Å": 3.3, "neighbours": 2, "spins": "opposed", "J_meV": -4.1}, {"pair": "V2–V2", "distance_Å": 4.03, "neighbours": 2, "spins": "parallel", "J_meV": 8.5}, {"pair": "V2–V2", "distance_Å": 4.03, "neighbours": 2, "spins": "parallel", "J_meV": 6.0}, {"pair": "V2–V2", "distance_Å": 4.36, "neighbours": 8, "spins": "parallel", "J_meV": 4.9}, {"pair": "V2–V2", "distance_Å": 5.21, "neighbours": 4, "spins": "opposed", "J_meV": 9.6}, {"pair": "V2–V2", "distance_Å": 5.21, "neighbours": 4, "spins": "opposed", "J_meV": 0.8}, {"pair": "V2–V2", "distance_Å": 6.37, "neighbours": 8, "spins": "opposed", "J_meV": 1.4}, {"pair": "V2–V2", "distance_Å": 7.74, "neighbours": 4, "spins": "parallel", "J_meV": -1.9}, {"pair": "V2–V2", "distance_Å": 7.74, "neighbours": 4, "spins": "parallel", "J_meV": 0.2}]}, "structure": {"cell": {"a": 4.032, "c": 3.304}, "sites": [["V", "1a", 0, 0, 0], ["V", "2e", 0, 0.5, 0.5], ["Ge", "1c", 0.5, 0.5, 0]], "relaxed_in": "r²SCAN", "starting_structure": "a calculated one from the Alexandria database"}, "ground_state": {"method": "r²SCAN", "program": "dft", "energy_above_hull_meV_per_atom": 80, "magnetic_order": "antiferromagnetic"}, "notes_on_the_results": {"notes": ["In this calculation it is a metal.", "All of one atom's couplings add up to: V2 +70.4 meV. In such a sum each counts as positive where it favours this order. The model fades them out between 12 and 24 Å, and each sum is of the faded ones, though the chief couplings are given whole. Couplings that aren't listed change these sums markedly. In the model, parallel spins lie 9.0 meV per spin below this order, with the structure held.", "Cooled in UppASD, the model ends in another collinear order, 9.0 meV per spin below this order. That gain is 20.3% of the cooled state's energy. In that state the V2–V2 pairs at 2.85 Å that are opposed in this order have a mean cosine of +1.00, and the V2–V2 pairs at 5.21 Å that are opposed in this order have a mean cosine of +1.00.", "In a classical Monte Carlo (UppASD) the cooled state orders at 278 K, against 342 K in mean field. Since that state isn't the collinear order that was calculated, neither of its temperatures is given as a value. Couplings from small turns may not hold so far from the calculated order, so they suggest only that turning some spins would lower it. Moments this small change their size as they turn, which the model leaves out, so the temperatures may be wrong by a factor of two or more.", "The response is on a k-mesh of 864 points, with a smearing of 0.1 eV.", "A metal's distant couplings converge slowly. In our test on 142 metals of up to 16 atoms, by the force theorem, a k-mesh 1.5 times as fine, with the couplings faded out by 36 Å, changed the mean-field temperature by a median 1%. It changed those stiffnesses and magnon speeds that we would give as values by a median 3%, and one in ten by over 14%, and it reversed the order's stability against small turns in 9 of the metals.", "The remaining notes are on the crystal's structure and ground state.", "The crystal lies 80 meV per atom above another structure of this formula, a measured one (COD 1538974) in space group Pm-3n."]}, "run_times": {"this_property": ["r²SCAN single point (8 atoms, 128 k-points, spin-polarised, light settings): 10 s on 4 vCPUs (AMD EPYC).", "r²SCAN single point with exchange couplings (8 atoms, 864 k-points, spin-polarised): 8.0 min on 8 vCPUs (Intel Xeon).", "UppASD, classical Heisenberg Monte Carlo temperature scan with the model's ground state (4 spins and 4,356 couplings per cell, supercells of some thousands of spins): 8.4 min on 4 vCPUs (AMD EPYC).", "Together these used 98 vCPU-minutes."]}}